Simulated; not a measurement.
{"formula": "V6C5", "space_group": "P3_112", "property": "dilute substitutional solute", "of": {"solute": "Ba", "on_the_site_of": "V"}, "method": {"name": "r²SCAN supercell, relaxed in a fixed cell and corrected for its strain", "program": "dft", "known_error": "In pure non-magnetic metals, plain r²SCAN missed 22 measured heats of solution by 0.13 eV on average and up to 0.5, 32 changes of volume by 0.6 Å³ and up to 3.8, with transition metals' the worst, and 18 bindings with a vacancy by 0.07 eV and up to 0.2, and all three heats at saturation were 0.3 to 0.7 eV too high; no compound was checked."}, "notes": ["One atom of Ba took the place of one of V in a supercell of 99 atoms that repeats every 8.8 Å, and the atoms were relaxed in the fixed cell. Each of three unlike sites was calculated.", "An element's sites are numbered in the order in which the structure lists them."], "caution": "The crystal's structure or ground state is in some doubt; see the notes after the results.", "values": {"replaces": "V", "site": ["V", "6c", 0.1109, 0.5844, 0.2509], "heat_of_solution_from_its_element_eV": 7.49, "chemical_potential_of_the_replaced_atom_for_that_heat_from_its_element_eV": -1.21, "heat_of_solution_at_saturation_eV": 7.68, "change_of_volume_Å3_per_solute_atom": 15.6}, "structure": {"cell": {"a": 5.083, "c": 14.3}, "sites": [["V", "6c", 0.1357, 0.2475, 0.4094], ["V", "6c", 0.1109, 0.5844, 0.2509], ["V", "6c", 0.4719, 0.2223, 0.2518], ["C", "3a", 0.1078, 0.8922, "1/3"], ["C", "3a", 0.4439, 0.5561, "1/3"], ["C", "3a", 0.7798, 0.2202, "1/3"], ["C", "3b", 0.4461, 0.5539, "5/6"], ["C", "3b", 0.7798, 0.2202, "5/6"]], "relaxed_in": "r²SCAN", "starting_structure": "a measured one from the Crystallography Open Database"}, "ground_state": {"method": "r²SCAN", "program": "dft", "energy_above_hull_meV_per_atom": 0, "magnetic_order": "none"}, "notes_on_the_results": {"notes": ["Its heat of solution on V2 is 7.49 eV, counted from bcc Ba (space group Im-3m). That is for the growth of the host that favours the solute most, with a chemical potential, counted from the element at 0 K, of −1.21 eV for V, in equilibrium with elemental C. The heat would be 7.52 eV on V3 and 7.91 eV on V1. At saturation the heat on V2 is 7.68 eV, with chemical potentials, counted from the elements at 0 K, of 0.00 eV for Ba and −1.02 eV for V, in equilibrium with elemental Ba and solid Ba₂C₃ from our own calculations. That heat depends on how stable solid Ba₂C₃ really is, for which only a predicted structure was used. The higher the heat at saturation, the less dissolves there. The other elements' sites weren't calculated, and may be cheaper.", "With the Ba on V2, relaxing moves the nearest atoms: 5 C by between 0.05 Å inwards and 0.21 Å outwards. The Ba ends 1.02 Å off the site, and as nearest neighbours has 4 C at 2.45 Å and 4 V at 2.63 to 2.72 Å. By the cell's stress and the host's bulk modulus, each atom of Ba would swell the crystal by 15.6 Å³, or 161% of a mean atom's volume. For the fixed cell's strain, 0.15 eV has been taken off its energy there. For a large misfit, larger cells changed the heats by up to 0.2 eV in our three tests, and may change them by more. This state has no moments, and no run started with one on the solute.", "On V3 the Ba would change the volume by +15.5 Å³, ends 1.02 Å off the site, and has 4 C at 2.44 to 2.46 Å and 4 V at 2.62 to 2.71 Å. On V1 it would change the volume by +14.1 Å³, ends 1.04 Å off the site, and has 5 C at 2.41 to 2.88 Å and 4 V at 2.63 to 2.71 Å.", "No site between the atoms was calculated. Each cell was relaxed again after the Ba had been pushed 0.3 Å off its place, so that no symmetry could hold it. That gained no more than 0.02 eV. A lower form may still have been missed. Zero-point motion and the entropy of vibrations are left out.", "The remaining notes are on the crystal's structure and ground state.", "Learned potentials relaxed some other structures of this formula and put them higher, and DFT didn't calculate them, so one may still be lower."]}, "run_times": {"this_property": ["Choice of a supercell: 1 s on 16 vCPUs (Intel Xeon).", "r²SCAN single point (33 atoms, 588 k-points): 97 s on 4 vCPUs (AMD EPYC 9R45).", "r²SCAN single point, 2 runs (33 atoms, 588 k-points): 50 to 51 s each on 16 vCPUs (AMD EPYC).", "r²SCAN relaxation in a fixed cell, 9 runs (99 atoms, 18 k-points): from 81 s (5 steps) to 3.0 min (10 steps) on 16 vCPUs (AMD EPYC), summing to 18 min.", "r²SCAN single point, 6 runs (99 atoms): from 2.3 min (18 k-points, spin-polarised) to 8.9 min (196 k-points) on 16 vCPUs (AMD EPYC), summing to 34 min.", "Together these used 14 vCPU-hours.", "Its runs, timed or not, include those on the perfect crystal, but not any shared ones behind its elements' energies and its competing phases."]}}